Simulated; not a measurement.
{"material": "amorphous SiO₂/largely crystalline HfO₂ with an oxide layer of Y", "family": "dipole layers between amorphous silica and largely crystalline hafnia", "design": {"dopant": "Y", "codopant": null, "share": 50}, "added_cations_1e14_per_cm2": {"Y": 7.26}, "method": "Learned potentials made this structure. NEP89 quenched the two films, and PET-MAD relaxed them, and then, with every mass set to 25 u, melted the middle of the stack at 5000 K, held it at 3200 K for 4.5 ps, cooled it to 1400 K in 9 ps and then to 100 K, and relaxed it. r²SCAN at 500 eV (PAW, Γ point, dipole correction) then relaxed it for up to 12 steps, towards 0.12 eV/Å. Atoms tagged 0 stayed where the potentials put them, and those tagged 2 moved as one body. The undoped stacks' and crystalline oxides' values were calculated beforehand in the DFT code, with the same PAW files. A threshold shift is the vacuum step of a blank, which is the same stack with a layer of HfO₂, less this stack's.", "check_against_measurements": "This method missed its check: for six elements, differences between mean shifts were 0.32 V off, where 0.25 was allowed and predicting no change gives 0.44. That supports a large change's direction, and not its size. The other quantities are unchecked. Measured with Y alone, in other stacks: −0.14 V for 0.1 nm of its oxide, and −0.22 V for 0.7 nm (Zheng et al., IEEE Transactions on Electron Devices, 2022).", "limits": "There is no silicon channel, gate metal or fixed charge, and the layer was put at the interface by hand. The potentials have no explicit long-range electrostatics. PET-MAD's energies favour large dipoles more than r²SCAN's do, so it probably exaggerates differences between layers. The slab's free faces can set its gap. The melt's height is fixed by an assumed volume for each oxide, which the added thickness mostly repeats.", "note": "This is one small glass. Its step scatters from glass to glass by 0.6 to 1.2 V, depending on the layer, so only the mean of many is a prediction. A state's shares are as the DFT code divides it among the atoms, and another division would give other shares.", "zero_of_the_shifts": "The blank only adds HfO₂ to HfO₂, which should shift nothing, yet its vacuum step lies 0.26 ± 0.05 V from that of the stack with no layer, for an unknown cause. So the zero of these shifts is unsure by about that much, and those from the blank were mostly more negative than the measured ones.", "threshold_shift_of_all_cells_V": {"mean": -0.468, "standard_error": 0.07, "cells": 128, "mean_from_the_stack_with_no_layer": -0.203}, "r2SCAN": {"vacuum_step_hafnia_less_silica_eV": 0.301, "slab_gap_eV": 3.528, "highest_filled_state_shares": {"O": 0.96, "Si": 0.0, "Hf": 0.04, "Y": 0.0}, "lowest_empty_state_shares": {"O": 0.42, "Si": 0.01, "Hf": 0.53, "Y": 0.04}, "threshold_shift_V": -1.825, "largest_force_left_eV_per_angstrom": 0.082, "dopants": {"Y": {"effective_coordination_number": 5.48, "oxygen_bond_angstrom": 2.286, "share_of_its_oxygens_on_Si": 0.41, "share_of_its_oxygens_on_Hf": 0.59}}, "Si_O_Si_bridges": 41, "oxygens_on_one_Si": 14, "O_O_bonds": 0}, "structure_from_the_learned_potentials": {"cell_angstrom": [10.5, 10.5, 29.0], "elements": "O Si Si O O O Si O O O O Si O Si Si O Si Si O O O Si Si O O O O O O O O O Si O O O Si Si O O O Si O O O O Si O Si O Si O O O O Si O O Si Si O O Si Si O O Si O Si O O O Hf O O Hf O O Hf O O O Hf Hf Hf O O Hf O O Hf O O Hf O O O Hf O O O O O O Hf Hf O O O O O O O O O O O Hf Hf O O O O O O Hf Hf O O Hf O O Hf Hf Hf O O O O Hf O Hf Hf Hf O Y Y Y O Y Y O O Y O O Y O Y O O O O O", "tags": "11011110011110101111101110110111100101000000001100000110011111001001000012212211222112212211122211111112211121121222122111212212221122222111122111111111111111111111", "positions_angstrom": [[1.381, 2.487, 9.524], [1.572, 7.915, 9.272], [0.545, 3.571, 8.731], [2.556, 6.386, 15.116], [10.37, 4.447, 9.98], [7.388, 2.749, 12.017], [4.652, 1.744, 11.368], [4.433, 6.752, 5.144], [5.133, 9.379, 5.64], [9.713, 9.349, 10.431], [4.851, 5.484, 9.362], [9.846, 5.967, 10.386], [7.088, 0.015, 12.213], [8.955, 9.348, 6.78], [6.299, 9.001, 11.756], [5.259, 4.156, 5.2], [0.996, 9.706, 14.249], [8.113, 1.281, 11.915], [5.477, 6.328, 15.06], [5.723, 1.235, 10.235], [6.506, 5.077, 12.481], [8.358, 6.497, 8.034], [0.563, 9.64, 11.271], [4.879, 3.358, 11.358], [3.251, 1.334, 10.715], [4.256, 7.725, 7.581], [8.527, 6.412, 9.613], [9.592, 5.907, 11.96], [6.817, 6.023, 7.958], [4.645, 1.304, 12.922], [0.203, 9.163, 12.805], [7.507, 7.99, 11.862], [5.864, 10.382, 9.348], [9.848, 2.943, 7.756], [9.446, 10.3, 7.994], [5.26, 8.811, 12.98], [4.066, 5.213, 5.578], [1.789, 1.916, 10.991], [5.896, 3.523, 7.61], [5.955, 1.586, 5.685], [10.474, 4.151, 5.467], [6.244, 3.152, 6.064], [1.408, 8.662, 7.817], [2.59, 8.597, 5.577], [10.284, 9.016, 5.855], [8.441, 7.936, 7.354], [6.4, 3.907, 11.396], [8.735, 1.222, 10.39], [6.064, 0.06, 6.298], [7.864, 3.404, 5.878], [1.165, 8.214, 6.284], [2.559, 4.74, 5.13], [1.379, 4.453, 7.633], [7.379, 9.85, 9.255], [0.806, 0.695, 11.311], [1.242, 4.994, 6.082], [0.971, 6.608, 6.113], [2.666, 6.745, 9.296], [1.446, 5.176, 15.157], [8.868, 10.362, 9.495], [5.352, 9.221, 10.41], [6.984, 4.161, 9.917], [9.262, 3.897, 6.542], [3.867, 6.323, 8.371], [1.811, 8.951, 10.5], [5.434, 0.229, 7.798], [4.122, 8.143, 5.983], [0.334, 7.041, 9.754], [6.134, 4.733, 8.671], [9.126, 5.378, 7.184], [7.634, 10.082, 6.141], [3.843, 5.244, 7.177], [3.913, 10.09, 17.18], [5.648, 7.73, 22.053], [5.646, 10.454, 21.86], [3.201, 2.316, 18.811], [9.147, 7.73, 22.052], [7.399, 5.244, 23.814], [9.079, 6.471, 19.244], [2.483, 0.953, 17.688], [9.15, 10.453, 21.86], [0.396, 2.803, 23.864], [9.147, 3.951, 23.441], [6.654, 4.689, 14.409], [6.84, 7.506, 16.097], [3.896, 5.244, 23.815], [9.145, 2.479, 22.052], [5.59, 7.541, 19.479], [3.896, 8.052, 23.867], [7.397, 2.802, 23.87], [10.241, 2.716, 18.619], [7.027, 9.133, 19.369], [8.026, 6.209, 14.907], [9.148, 9.2, 23.443], [0.398, 8.052, 23.866], [0.398, 10.495, 23.817], [0.284, 5.869, 16.167], [8.942, 4.831, 16.415], [4.482, 9.223, 18.95], [8.295, 6.654, 17.37], [4.068, 1.363, 20.257], [0.43, 6.379, 20.172], [0.142, 1.425, 20.083], [0.396, 5.245, 23.815], [2.148, 3.95, 23.441], [0.963, 7.693, 16.962], [7.479, 1.188, 20.174], [2.34, 3.907, 15.635], [7.397, 10.493, 23.817], [9.315, 1.135, 17.78], [4.996, 3.596, 14.956], [9.149, 5.204, 21.857], [8.607, 3.778, 14.518], [2.148, 10.453, 21.86], [5.648, 5.204, 21.858], [5.648, 2.479, 22.054], [7.006, 4.108, 16.551], [5.648, 3.951, 23.441], [7.397, 6.615, 22.341], [2.282, 6.308, 17.883], [9.26, 4.543, 18.602], [4.347, 1.044, 15.624], [2.148, 2.478, 22.052], [5.334, 1.083, 17.99], [3.897, 2.803, 23.867], [3.897, 1.364, 22.343], [5.744, 2.466, 16.531], [7.398, 8.052, 23.868], [2.146, 5.204, 21.858], [2.147, 9.2, 23.442], [10.177, 8.208, 18.428], [7.343, 6.627, 20.149], [0.396, 6.614, 22.34], [5.648, 9.2, 23.443], [0.396, 1.364, 22.342], [2.147, 7.73, 22.05], [3.897, 10.494, 23.818], [7.674, 8.871, 14.878], [0.694, 4.933, 13.804], [2.152, 5.575, 19.728], [3.908, 6.515, 20.169], [7.396, 1.364, 22.343], [3.897, 6.615, 22.34], [5.809, 0.233, 19.778], [9.212, 1.449, 13.067], [3.839, 7.991, 14.412], [6.012, 10.492, 14.357], [4.045, 5.364, 16.604], [5.523, 6.826, 17.675], [2.923, 2.12, 14.321], [9.149, 10.294, 19.551], [1.665, 2.842, 12.306], [4.378, 3.574, 17.809], [9.974, 3.739, 12.663], [1.691, 3.656, 19.103], [5.213, 8.984, 15.885], [8.917, 7.669, 13.414], [0.244, 8.614, 15.221], [9.323, 1.579, 15.477], [0.829, 0.753, 14.721], [7.131, 1.422, 15.541], [2.572, 8.769, 16.597], [10.206, 3.229, 16.593], [2.538, 9.56, 13.848]]}, "structure_after_r2SCAN": {"cell_angstrom": [10.5, 10.5, 29.0], "elements": "O Si Si O O O Si O O O O Si O Si Si O Si Si O O O Si Si O O O O O O O O O Si O O O Si Si O O O Si O O O O Si O Si O Si O O O O Si O O Si Si O O Si Si O O Si O Si O O O Hf O O Hf O O Hf O O O Hf Hf Hf O O Hf O O Hf O O Hf O O O Hf O O O O O O Hf Hf O O O O O O O O O O O Hf Hf O O O O O O Hf Hf O O Hf O O Hf Hf Hf O O O O Hf O Hf Hf Hf O Y Y Y O Y Y O O Y O O Y O Y O O O O O", "tags": "11011110011110101111101110110111100101000000001100000110011111001001000012212211222112212211122211111112211121121222122111212212221122222111122111111111111111111111", "positions_angstrom": [[1.465, 2.534, 9.485], [1.567, 7.897, 9.251], [0.545, 3.571, 8.731], [2.742, 6.386, 15.072], [10.366, 4.432, 9.978], [7.384, 2.724, 12.0], [4.696, 1.743, 11.336], [4.433, 6.752, 5.144], [5.133, 9.379, 5.64], [9.707, 9.338, 10.428], [4.853, 5.488, 9.358], [9.854, 5.966, 10.358], [7.177, 0.014, 12.163], [8.955, 9.348, 6.78], [6.365, 9.006, 11.746], [5.259, 4.156, 5.2], [1.136, 9.733, 14.183], [8.174, 1.3, 11.876], [5.66, 6.396, 15.025], [5.766, 1.233, 10.207], [6.574, 5.085, 12.419], [8.358, 6.497, 8.034], [0.574, 9.668, 11.226], [4.899, 3.361, 11.308], [3.304, 1.29, 10.675], [4.256, 7.725, 7.581], [8.507, 6.383, 9.619], [9.701, 5.949, 11.942], [6.817, 6.023, 7.958], [4.722, 1.313, 12.885], [0.266, 9.244, 12.774], [7.561, 7.979, 11.824], [5.879, 10.371, 9.343], [9.848, 2.943, 7.756], [9.446, 10.3, 7.994], [5.371, 8.854, 12.999], [4.066, 5.213, 5.578], [1.856, 1.909, 10.934], [5.896, 3.523, 7.61], [5.955, 1.586, 5.685], [10.474, 4.151, 5.467], [6.244, 3.152, 6.064], [1.408, 8.662, 7.817], [2.59, 8.597, 5.577], [10.284, 9.016, 5.855], [8.441, 7.936, 7.354], [6.426, 3.894, 11.371], [8.749, 1.238, 10.334], [6.064, 0.06, 6.298], [7.864, 3.404, 5.878], [1.165, 8.214, 6.284], [2.559, 4.74, 5.13], [1.379, 4.453, 7.633], [7.388, 9.834, 9.225], [0.812, 0.719, 11.148], [1.242, 4.994, 6.082], [0.971, 6.608, 6.113], [2.676, 6.743, 9.306], [1.635, 5.177, 15.111], [8.867, 10.355, 9.488], [5.383, 9.219, 10.413], [7.002, 4.134, 9.886], [9.262, 3.897, 6.542], [3.867, 6.323, 8.371], [1.795, 8.908, 10.49], [5.434, 0.229, 7.798], [4.122, 8.143, 5.983], [0.301, 7.012, 9.611], [6.134, 4.733, 8.671], [9.126, 5.378, 7.184], [7.634, 10.082, 6.141], [3.843, 5.244, 7.177], [4.122, 10.13, 17.162], [5.934, 7.799, 21.947], [5.933, 10.522, 21.753], [3.407, 2.353, 18.764], [9.434, 7.799, 21.945], [7.686, 5.313, 23.708], [9.34, 6.501, 19.175], [2.679, 0.99, 17.651], [9.436, 10.522, 21.754], [0.683, 2.872, 23.758], [9.434, 4.02, 23.335], [6.796, 4.753, 14.355], [7.036, 7.564, 16.066], [4.183, 5.313, 23.708], [9.432, 2.548, 21.945], [5.845, 7.592, 19.421], [4.183, 8.121, 23.76], [7.683, 2.871, 23.763], [10.487, 2.762, 18.51], [7.29, 9.192, 19.231], [8.195, 6.271, 14.853], [9.435, 9.269, 23.337], [0.684, 8.121, 23.76], [0.685, 10.564, 23.71], [0.48, 5.887, 16.108], [9.116, 4.882, 16.349], [4.729, 9.268, 18.905], [8.51, 6.703, 17.309], [4.35, 1.432, 20.163], [0.707, 6.436, 20.071], [0.416, 1.486, 19.965], [0.683, 5.314, 23.708], [2.434, 4.019, 23.335], [1.188, 7.71, 16.885], [7.753, 1.247, 20.057], [2.516, 3.909, 15.607], [7.684, 10.562, 23.71], [9.561, 1.163, 17.684], [5.18, 3.64, 14.893], [9.436, 5.273, 21.751], [8.747, 3.847, 14.434], [2.435, 10.522, 21.753], [5.934, 5.273, 21.752], [5.934, 2.548, 21.948], [7.174, 4.172, 16.487], [5.934, 4.02, 23.335], [7.683, 6.684, 22.234], [2.515, 6.363, 17.802], [9.491, 4.581, 18.514], [4.508, 1.085, 15.579], [2.434, 2.548, 21.945], [5.544, 1.119, 17.904], [4.184, 2.872, 23.761], [4.184, 1.433, 22.236], [5.915, 2.528, 16.47], [7.684, 8.121, 23.762], [2.433, 5.273, 21.752], [2.434, 9.269, 23.336], [10.423, 8.233, 18.335], [7.611, 6.699, 20.059], [0.683, 6.683, 22.234], [5.935, 9.27, 23.337], [0.682, 1.433, 22.235], [2.433, 7.8, 21.944], [4.184, 10.563, 23.711], [7.847, 8.942, 14.824], [0.898, 4.917, 13.75], [2.409, 5.616, 19.65], [4.172, 6.561, 20.067], [7.683, 1.434, 22.236], [4.183, 6.684, 22.234], [6.089, 0.29, 19.681], [9.295, 1.483, 12.999], [3.959, 8.059, 14.449], [6.156, 10.542, 14.332], [4.253, 5.417, 16.575], [5.747, 6.867, 17.62], [3.032, 2.108, 14.307], [9.415, 10.328, 19.456], [1.75, 2.794, 12.269], [4.571, 3.611, 17.749], [10.11, 3.779, 12.642], [1.909, 3.714, 19.014], [5.419, 9.054, 15.876], [9.016, 7.733, 13.362], [0.427, 8.63, 15.162], [9.472, 1.592, 15.438], [0.97, 0.779, 14.66], [7.296, 1.461, 15.501], [2.796, 8.813, 16.485], [10.375, 3.271, 16.474], [2.658, 9.585, 13.733]]}, "run_times": ["melt and quench of 2 cells with the learned potential PET-MAD, 64 runs (164 atoms): 2,638 to 8,267 s each on 4 vCPUs (AMD EPYC, Intel Xeon).", "r²SCAN relaxation, 128 runs (164 atoms): 107 to 719 s each on 16 vCPUs (AMD EPYC, Intel Xeon).", "HSE06 single point, 4 runs (164 atoms): 399 to 619 s each on 16 vCPUs (AMD EPYC, Intel Xeon)."]}